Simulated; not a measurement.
{"material": "amorphous Ge₈P₇Se₅₄S₃₁", "nominal_atomic_percent": {"Ge": 8.0, "P": 7.0, "S": 31.0, "Se": 54.0}, "how_its_cells_were_made": "A learned potential (a NEP) cooled 6 melts of about 100 atoms (starting temperature 1200 K) at 0.7 K/ps, under 0.3 GPa, and another, PET-MAD, annealed them. VASP, in r²SCAN+rVV10 without spin, then relaxed each glass's atoms and volume at 0 K. The melts were cooled under a load, which was chosen to bring six trial glasses near their measured densities. So fast a quench leaves more disorder than a real glass has, and the composition may really crystallise or unmix.", "cells": 6, "density": {"method": "The volume that VASP's r²SCAN+rVV10 gave after the learned potential's quench.", "known_error": "It was about 4% under the measured density in 32 chalcogenide glasses and films.", "g_per_cm3": 3.4}, "thermal_conductivity": {"method": "Calculated by the harmonic theory of Allen and Feldman, in r²SCAN+rVV10 without spin, by our plane-wave PAW DFT code. That relaxed each cell's atoms again at its volume, to 0.003 eV/Å, and found its force constants by perturbation theory, at 300 eV and Γ. They were interpolated to 4×4×4 wavevectors, with the long-ranged forces of the Born charges. A mode's diffusivity sums its couplings to the others by the heat flux, and we gave that sum's delta function a Gaussian's standard deviation of 0.46 to 0.49 meV, which is four spacings of the lower half of the modes. The modes have Bose–Einstein statistics, and the structure is frozen at every temperature. Anharmonicity, the long free paths of sound waves, any electrons' heat and a film's interfaces are left out.", "known_error": "It usually reads low, and it failed its check on changes. For about 35 chalcogenide glasses and films at room temperature, it gave a median of about 0.75 of the measured value, and 0.6 to 1.15 for eight in ten. Most bulk selenides read about 0.7, as did Ge₂Sb₂Te₅, the best-measured film, while one laboratory's films and two Te-rich glasses mostly read high. It followed the changes among bulk Ge–Ga–Se glasses, but among like tellurides it did worse than assuming none. Other temperatures are unchecked, and many such glasses soften or crystallise below 600 K.", "numerical_tests": "In tests on about ten chalcogenide cells, another k-point moved the value at 300 K by up to 4%, and the recommended 500 eV by about 1% at most. Leaving out the Born charges' forces lowered it by 2 to 6%. VASP's force constants, with our own sum, gave 7% more in one cell. Twice the atoms moved GeSe₂'s by −1 ± 3%.", "cautions": ["Some of these results are doubtful; see the notes after them."], "at_300_k_w_per_m_k": 0.126, "its_standard_error_over_the_cells": 0.005, "by_cell_at_300_k_w_per_m_k": {"1": 0.132, "2": 0.143, "3": 0.115, "4": 0.13, "5": 0.112, "6": 0.126}, "thermal_diffusivity_at_300_k_mm2_per_s": 0.0987, "by_temperature_w_per_m_k": {"100 K": 0.116, "150 K": 0.122, "200 K": 0.124, "250 K": 0.126, "300 K": 0.126, "400 K": 0.127, "500 K": 0.128, "600 K": 0.128}, "notes_on_the_results": {"cautions": ["In cell 5, some interpolated modes away from Γ are imaginary, and are left out."]}}, "minimum_thermal_conductivity": {"method": "Cahill and Pohl's formula, for comparison, with the speeds of sound from Voigt's averages of VASP's r²SCAN+rVV10 elastic constants. For those a learned potential proposed how the ions follow a strain.", "known_error": "It reads high. For about 35 chalcogenides, the value at 300 K was a median 1.3 times the measured one, and 1.1 to 2.1 for eight in ten. Such cells' Young's moduli average about 14% under the measured ones, so the speeds are probably a little low.", "longitudinal_and_transverse_speeds_km_per_s": [2.13, 1.11], "at_300_k_w_per_m_k": 0.25, "at_high_temperature_w_per_m_k": 0.25}, "thermodynamics": {"method": "Our harmonic sums over the same r²SCAN+rVV10 modes of our DFT code, at constant volume.", "known_error": "They weren't checked against measurements. They leave out anharmonicity, expansion, the glass transition and the configurational entropy.", "heat_capacity_j_per_g_k": {"100 K": 0.253, "150 K": 0.31, "200 K": 0.343, "250 K": 0.363, "300 K": 0.376, "400 K": 0.39, "500 K": 0.398, "600 K": 0.402}, "vibrational_entropy_at_300_k_j_per_k_and_mole_of_atoms": 38.1, "zero_point_energy_mev_per_atom": 34.1}, "vibrations": {"method": "Our sums over the same harmonic r²SCAN+rVV10 modes and Allen–Feldman diffusivities of our DFT code, with the cells pooled. A participation ratio is 1 where all atoms share a mode's energy equally.", "known_error": "They weren't checked against measurements. In four cells of various glasses, VASP's wavenumbers agreed within about 5 cm⁻¹ (root mean square). So small a cell describes the lowest band poorly, and overstates a localised mode's participation ratio.", "columns": ["per cent of the modes", "their mean diffusivity in mm²/s", "per cent of the conductivity at 300 K", "their mean participation ratio at Γ", "per cent of the infrared intensity at Γ, by the Born charges of every cell"], "by_wavenumber_per_cm": {"0 to 50": [16.6, 0.284, 52.4, 0.42, 1.3], "50 to 100": [20.3, 0.141, 31.4, 0.39, 3.9], "100 to 150": [14.9, 0.065, 10.5, 0.27, 4.8], "150 to 200": [9.1, 0.021, 2.0, 0.13, 4.4], "200 to 250": [9.2, 0.014, 1.3, 0.1, 7.3], "250 to 300": [9.1, 0.01, 0.9, 0.07, 11.9], "300 to 350": [5.3, 0.007, 0.3, 0.05, 9.3], "350 to 400": [7.8, 0.013, 0.9, 0.05, 24.3], "400 to 450": [3.2, 0.006, 0.2, 0.04, 9.1], "450 to 500": [2.5, 0.002, 0.0, 0.03, 6.1], "500 to 550": [0.7, 0.004, 0.0, 0.03, 3.9], "550 to 600": [0.2, 0.013, 0.0, 0.02, 2.4], "600 to 650": [0.2, 0.006, 0.0, 0.02, 2.8], "650 to 700": [0.7, 0.004, 0.0, 0.02, 7.2], "700 to 750": [0.1, 0.002, 0.0, 0.02, 1.2]}}, "dielectric_response": {"method": "Perturbation theory in r²SCAN+rVV10 by our DFT code, on one shifted k-point, with the ions' part from the harmonic modes at Γ. One soft mode can dominate that part in a cell, so these are medians over every cell.", "known_error": "These weren't checked against measurements, and defect levels in a quenched cell's gap can inflate them. In 99 chalcogenide cells the electronic constant was a median 6% above that of a method in VASP, and the static one 9%. In cell 1, the program warned that the k-points may be too few for this response.", "electronic_dielectric_constant": 6.0, "static_dielectric_constant": 8.73, "mean_born_charges_e": {"Ge": 2.37, "P": 2.03, "S": -0.73, "Se": -0.22}}, "run_times": ["r²SCAN+rVV10 relaxation, perturbation theory with a field and Allen–Feldman sums in our DFT code, 6 runs (96 to 101 atoms): 607 to 1,025 s each on 16 vCPUs (AMD EPYC)."]}